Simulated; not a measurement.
{"formula": "Mg3CoPd2Sn3", "space_group": "P-62m", "property": "Bader charges", "method": {"name": "r²SCAN, with Bader's analysis of the density", "program": "our DFT code", "known_error": "In our tests on over 100 crystals, our DFT code's and VASP's mean charges of an element differed by 0.01 e in the median, and by about 0.3 e at most, in perchlorates, where our DFT code's match a calculation with all the electrons."}, "notes": ["A Bader charge is not an oxidation state: in a salt it's usually smaller, and in an alloy it also counts how the atoms share the space.", "Our own script averages the atoms' charges, and gives any maximum of the density on a bond between two like atoms of a non-metal or metalloid to those atoms.", "Electrons between the atoms, as in an electride, count as an atom's unless the density has a maximum there.", "The values leave out spin–orbit coupling.", "The remaining notes are on the crystal's structure and ground state.", "r²SCAN puts the magnetic metals Cr, Fe and Co too low in energy beside many of their compounds, so one that has been made can seem unstable, most of all where that element is among its competing phases. r²SCAN puts grey tin, the reference for Sn, about 0.1 eV per atom too far below white tin, the metal (against the real difference in Mehl et al., arXiv:2010.07168). So a metal's formation energy can be about 0.1 eV too high for each Sn atom, as our fit to measured intermetallics also finds, with a wide scatter. That changes its energy above the hull only where elemental Sn is a competing phase.", "r²SCAN can give a metal moments that are too large, or that the real one lacks, and can choose the wrong order."], "caution": "The crystal's structure or ground state is in some doubt; see the notes after the results.", "structure": {"cell": {"a": 7.55, "c": 3.289}, "sites": [["Mg", "3f", 0.3878, 0, 0], ["Co", "1a", 0, 0, 0], ["Pd", "2d", "1/3", "2/3", 0.5], ["Sn", "3g", 0.7291, 0, 0.5]], "relaxed_in": "r²SCAN", "starting_structure": "a calculated one from the Alexandria database"}, "values": {"mean_charges_e": {"Mg": 1.6, "Co": -0.75, "Pd": -1.51, "Sn": -0.34}, "mean_basin_volumes_Å3": {"Mg": 6.1, "Co": 16.6, "Pd": 26.7, "Sn": 24.7}}, "ground_state": {"method": "r²SCAN", "program": "our DFT code", "energy_above_hull_meV_per_atom": 37, "magnetic_order": "antiferromagnetic", "kind_of_order_is_decided_in_this_method": false}, "notes_on_the_results": {"notes": ["The remaining notes are on the crystal's structure and ground state.", "The magnetic order is undecided, since the lowest states are too close to rank with confidence."]}, "run_times": {"this_property": ["Our DFT code, r²SCAN single point with Bader charges (18 atoms, 360 k-points, spin-polarised): 3.9 min on 16 vCPUs (AMD EPYC)."]}}